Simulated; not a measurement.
{"formula": "LiAg3Np2S6", "space_group": "C2/m", "property": "magnetic ground state among collinear orders", "method": {"name": "r²SCAN", "program": "dft", "known_error": "On compounds of Ce, Yb and the actinides in our tests, it told rightly whether a magnet has a net moment or is an antiferromagnet in 29 of 41, and gave moments to 30 of 43 that have no magnetic order."}, "notes": ["The moments are spins alone, and a site's is that within a sphere whose radius is about 0.4 of its atom's shortest bond.", "A label such as S1 counts that element's sites, in the structure's order.", "The values with spin–orbit coupling rest on a further run, with no atom moved and the spins started along c. All the others leave it out. A small change in an actinide's spin doesn't show that the coupling matters little.", "A partly filled 5f shell has several states in r²SCAN, and a calculation can end in one that is up to 0.1 eV per atom above the lowest, with another gap and another ranking of the magnetic orders.", "The moments on neptunium are the spins alone, without the orbital moment, which opposes the spin and is usually as large or larger. The real moments on neptunium, and their order, may be quite different, or they may vanish.", "The fillings of the 5f orbitals in these states weren't compared, so some of the difference between them may not be a coupling of the spins.", "r²SCAN puts the filled 5f levels of neptunium too high and the empty ones too low, so the real gap may be much wider than r²SCAN's.", "The ground state's two gaps alone don't show whether spin–orbit coupling has inverted the bands.", "With spin–orbit coupling a gap in r²SCAN is usually too narrow, unless the bands are inverted, so it needn't be nearer the real one than the gap without."], "caution": "Some of these results are doubtful; see the notes after them.", "structure": {"cell": {"a": 16.087, "b": 4.063, "c": 7.809, "beta": 100.39}, "sites": [["Li", "2a", 0, 0, 0], ["Ag", "2c", 0, 0, 0.5], ["Ag", "4i", 0.3326, 0, 0.1597], ["Np", "4i", 0.3428, 0, 0.6793], ["S", "4i", 0.168, 0, 0.095], ["S", "4i", 0.1699, 0, 0.563], ["S", "4i", 0.4952, 0, 0.2444]], "relaxed_in": "r²SCAN", "starting_structure": "a calculated one from the Alexandria database"}, "values": {"magnetic_order": "antiferromagnetic", "kind_of_order_is_decided_in_this_method": true, "net_moment_μB_per_formula_unit": 0.0, "site_moments_μB": {"Np": [2.91, -2.91], "S1": [0.04, -0.04], "S3": [0.04, -0.04]}, "with_spin_orbit": {"sizes_of_spin_moments_μB": {"Np": 2.64}}, "without_it_on_the_same_k_points": {"sizes_of_spin_moments_μB": {"Np": 2.91}}, "list_of_orders": [{"order": "the ground state's order (spins opposed in none of the Np–Np pairs at 4.06 Å, all at 4.19 Å, none at 6.22 Å and all at 6.44 Å)", "energy_meV_per_magnetic_atom": -85}, {"order": "spins opposed in all of the Np–Np pairs at 4.06 Å, half at 4.19 Å, none at 6.22 Å and none at 6.44 Å", "energy_meV_per_magnetic_atom": -83}, {"order": "spins opposed in all of the Np–Np pairs at 4.06 Å, half at 4.19 Å, all at 6.22 Å and none at 6.44 Å", "energy_meV_per_magnetic_atom": -82}, {"order": "spins opposed in none of the Np–Np pairs at 4.06 Å, all at 4.19 Å, none at 6.22 Å and none at 6.44 Å", "energy_meV_per_magnetic_atom": -81}, {"order": "parallel spins", "energy_meV_per_magnetic_atom": 0}]}, "ground_state": {"method": "r²SCAN", "program": "dft", "energy_above_hull_meV_per_atom": 42}, "notes_on_the_results": {"notes": ["By their coarse meshes of k-points, the list's energies can be several meV off.", "Spins are parallel out to 4.06 Å, and opposed in all of the Np–Np pairs at 4.23 Å.", "This is the lowest state found from 12 collinear starts. The list's distances and energies, per Np, are from rougher runs with fewer k-points, on the structure relaxed from parallel spins. With the two compared states relaxed and with the full k-points, this state lies 89 meV per Np below parallel spins. The list leaves out further states, from −79 up. In the list, the state at 0 is a metal."]}}